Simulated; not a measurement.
{"formula": "Sr2Ir3O8", "space_group": "C2/m", "property": "vacancy", "of": {"defect": "O vacancy", "site": ["O", "4i", 0.4013, 0, 0.5409], "charge": 0}, "method": {"name": "r²SCAN supercell, relaxed in a fixed cell", "program": "dft", "known_error": "In 25 pure metals the vacancy's energy was 0.3 eV from the measured one on average and up to 1.1 eV off, and O's in twelve oxides 0.8 eV and up to 1.9; no alloy or metallic compound was checked, and of magnetic compounds only two oxides, whose O vacancies were 0.3 and 0.9 eV too high."}, "notes": ["It is in an antiferromagnetic supercell of 78 atoms that repeats every 10.7 Å.", "In the compound the chemical potential of O is at most its element's, and wherever it is lower, the vacancy costs less by as much.", "Only the neutral defect was calculated, though in a crystal with a gap a charged one may cost less.", "An element's sites are numbered in the order in which the structure lists them.", "The values leave out spin–orbit coupling.", "The remaining notes are on the crystal's structure and ground state.", "The ground state's two gaps alone don't show whether spin–orbit coupling has inverted the bands.", "The magnetic orders were compared without spin–orbit coupling, which is strong on Ir, and can change which is lowest.", "r²SCAN can choose the wrong magnetic order, or give one to a crystal that really has none."], "caution": "The crystal's structure or ground state is in some doubt; see the notes after the results.", "structure": {"cell": {"a": 11.358, "b": 6.361, "c": 5.391, "beta": 110.76}, "sites": [["Sr", "4i", 0.2801, 0, 0.8325], ["Ir", "2a", 0, 0, 0], ["Ir", "4h", 0, 0.2546, 0.5], ["O", "4i", 0.0918, 0, 0.4088], ["O", "4i", 0.4013, 0, 0.5409], ["O", "8j", 0.097, 0.2189, 0.8868]], "relaxed_in": "r²SCAN", "starting_structure": "a calculated one from the Alexandria database"}, "values": {"formation_energy_with_its_atom_put_in_its_element_eV": 3.11, "the_same_with_no_atom_moved_eV": 3.55, "element_as": "O₂ molecules", "change_of_net_moment_muB": 0.0}, "ground_state": {"method": "r²SCAN", "program": "dft", "energy_above_hull_meV_per_atom": 27, "magnetic_order": "antiferromagnetic"}, "notes_on_the_results": {"notes": ["Of the sites that DFT relaxed, the cheapest is O2.", "Relaxing moves the nearest atoms: 2 Ir by 0.13 Å inwards.", "The crystal's gap in r²SCAN is 0.23 eV, and the vacancy leaves no level deep in it, and no free electrons or holes. Its filled levels lie in the valence band or near it, so any electrons that it frees lie that low, which doesn't rule out a deep donor.", "A learned potential (PET-OMat) gave DFT its first guesses, and found no other low minimum by pushing the atoms around this vacancy. Also relaxed: O1, 0.06 eV higher (its largest move is Ir's 0.16 Å); O3, 0.54 eV higher (its largest move is O's 0.29 Å); another O3, 0.56 eV higher (its largest move is O's 0.26 Å).", "The remaining notes are on the crystal's structure and ground state.", "In its magnetic order, a distortion strains the crystal by up to 0.9% and shifts atoms by up to 0.04 Å, which is averaged out in the structure that is given.", "Without a U, the gap in r²SCAN of a compound with moments on an open d shell can be several times too narrow."]}, "run_times": {"this_property": ["The learned potential PET-OMat, relaxations of a supercell with a vacancy (77 atoms, 4 defect positions): 63 s on 16 vCPUs (Intel Xeon).", "r²SCAN relaxation in a fixed cell, 5 runs (12 k-points, spin-polarised): from 1.8 min (78 atoms, 5 steps) to 2.6 min (77 atoms, 9 steps) on 16 vCPUs (AMD EPYC), summing to 10 min.", "r²SCAN single point, 3 runs (spin-polarised): from 58 s (26 atoms, 36 k-points) to 3.6 min (77 atoms, 12 k-points) on 4 vCPUs (AMD EPYC 9R45), summing to 6.0 min.", "r²SCAN single point, 5 runs (77 atoms, spin-polarised): from 62 s (12 k-points) to 4.4 min (48 k-points) on 16 vCPUs (AMD EPYC), summing to 12 min.", "Together these used 6.6 vCPU-hours.", "Its runs, timed or not, include those on the perfect crystal, but not any shared ones behind its element's energy."]}}